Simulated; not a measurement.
{"formula": "Sr2FeO3Cl", "space_group": "P4/nmm", "property": "magnetic ground state among collinear orders", "method": {"name": "r²SCAN+U (U = 2.5 eV on Fe)", "program": "dft", "known_error": "On oxides and halides with a U in our tests, it told rightly whether a magnet has a net moment or is an antiferromagnet in 158 of 184, missed measured ordered moments by 0.3 μB on average, and gave an order to 10 of 11 that really have none. Its competing phases and elements may have used one too. Put on one zero, their energies agreed within 0.13 meV per atom in nine of ten, but about one magnetic run in fifty ended in another state."}, "notes": ["The moments are spins alone, and a site's is that within a sphere whose radius is about 0.4 of its atom's shortest bond.", "A label such as O1 counts that element's sites, in the structure's order.", "In our tests on oxides, the gap in r²SCAN with a U missed measured ones by 0.5 eV on average, and was about as often too wide as too narrow."], "caution": "Some of these results are doubtful; see the notes after them.", "values": {"magnetic_order": "antiferromagnetic", "kind_of_order_is_decided_in_this_method": true, "net_moment_μB_per_formula_unit": 0.0, "site_moments_μB": {"Fe": [3.77, -3.77], "O1": [0.19, -0.19]}, "list_of_orders": [{"order": "the ground state's order (spins opposed in all of the Fe–Fe pairs at 3.95 Å, half at 6.54 Å and half at 8.86 Å)", "energy_meV_per_magnetic_atom": -183}, {"order": "spins opposed in half of the Fe–Fe pairs at 3.95 Å, half at 6.54 Å and half at 8.86 Å", "energy_meV_per_magnetic_atom": -101}, {"order": "spins opposed in none of the Fe–Fe pairs at 3.95 Å, all at 6.54 Å and all at 8.86 Å", "energy_meV_per_magnetic_atom": -1.2}, {"order": "spins opposed in none of the Fe–Fe pairs at 3.95 Å, all at 6.54 Å and none at 8.86 Å", "energy_meV_per_magnetic_atom": -1.2}, {"order": "parallel spins", "energy_meV_per_magnetic_atom": 0}]}, "structure": {"origin_choice": 2, "cell": {"a": 3.931, "c": 14.375}, "sites": [["Sr", "2c", 0.25, 0.25, 0.0958], ["Sr", "2c", 0.25, 0.25, 0.343], ["Fe", "2c", 0.25, 0.25, 0.7937], ["O", "2c", 0.25, 0.25, 0.9256], ["O", "4f", 0.75, 0.25, 0.2297], ["Cl", "2c", 0.25, 0.25, 0.5764]], "relaxed_in": "r²SCAN+U (U = 2.5 eV on Fe)", "starting_structure": "a measured one from the Crystallography Open Database"}, "measured": ["The measured magnetic order is antiferromagnetic, with k = (1/2, 1/2, 0), at 4 K, by neutron diffraction, on a powder (May et al., Physical Review Materials, 2025).", "The measured ordered moment of its Fe atoms is 3.93 μB, at 4 K, by neutron diffraction, on a powder (May et al., Physical Review Materials, 2025).", "A real order can be non-collinear, or repeat over a longer distance than any of the few arrangements that are calculated.", "An ordered moment that is measured by neutrons includes the orbital part, and in an antiferromagnet is lowered by zero-point fluctuations of the spins, while a calculated one is the spin within a sphere."], "ground_state": {"method": "r²SCAN+U", "program": "dft", "energy_above_hull_meV_per_atom": 0}, "notes_on_the_results": {"notes": ["By their coarse meshes of k-points, the list's energies can be several meV off.", "Spins are opposed in all of the Fe–Fe pairs at 3.93 Å and in none at 5.56 Å. The spins form alternating (110) layers, 2.8 Å apart. The pairs that O bridges at over 140° are Fe–O–Fe at 3.93 Å (161°), all opposed.", "This is the lowest state found from seven collinear starts. The list's distances and energies, per Fe, are from rougher runs with fewer k-points, on the structure relaxed from parallel spins. With the two compared states relaxed and with the full k-points, this state lies 187 meV per Fe below parallel spins. The list leaves out further states, from 0.0 up."]}}